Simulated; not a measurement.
{"series": "Co between the atoms in different crystals, at a charge of +1, as a scatterer of heat", "what_changes": "the host, in order of its own conductivity", "about": "These values are gathered from the members' own records, and the series may have further members that aren't given here. A pair of members is compared in the methods that have both. The methods disagree on it if two put it in opposite orders, each by more than any stated margin, and it's otherwise too close to tell if one is within that margin. Signs are counted likewise. A percentage is null where the mean size is within the margin. Agreement between methods doesn't show that they're right.", "quantities": [{"quantity": "the thermal resistivity that 1e20 defects per cm³ add at 300 K, in m K/kW", "methods_and_checks": ["Each value is from VASP's force constants in that method, our T-matrix for one defect, and phono3py's Boltzmann equation, with our own sum over the three lowest branches. HSE06 and PBEsol take part of their force constants from r²SCAN, so the three aren't independent. Scattering by free carriers is left out, and for dopants that give them the measured added resistivity is typically four times r²SCAN's. For other impurities r²SCAN's is typically off by a factor of 1.6, either way. Both missed our pass mark of 1.5. Defects nearly always lower the conductivity, so the tally of signs says little here."], "members": [{"member": "Al2O3", "r²SCAN": 8.0, "HSE06": 7.9, "PBEsol": 8.33}, {"member": "GaAs", "r²SCAN": 8.15, "HSE06": 5.96, "PBEsol": 12.7}, {"member": "Ge", "r²SCAN": 5.35, "HSE06": 3.89, "PBEsol": 10.4}, {"member": "Si", "r²SCAN": 5.41, "HSE06": 5.25, "PBEsol": 6.59}, {"member": "AlN", "r²SCAN": 3.73, "HSE06": 3.66, "PBEsol": 4.21}, {"member": "4H-SiC", "r²SCAN": 3.11, "HSE06": 2.95, "PBEsol": 3.43}, {"member": "BP", "r²SCAN": 3.74, "HSE06": 3.64, "PBEsol": 3.77}, {"member": "3C-SiC", "note": "It's rough in PBEsol, for a reason that its own record gives.", "r²SCAN": 3.4, "HSE06": 3.21, "PBEsol": 3.55}, {"member": "BAs", "r²SCAN": 6.32, "HSE06": 6.08, "PBEsol": 6.08}], "agreement": {"all methods": {"on_each_member's_sign": {"agree": 9, "disagree": 0}, "on_each_pair's_order": {"agree": 29, "disagree": 7}}, "HSE06 against r²SCAN": {"on_each_member's_sign": {"agree": 9, "disagree": 0}, "on_each_pair's_order": {"agree": 33, "disagree": 3}, "mean_difference": -0.519, "mean_absolute_difference_as_percent_of_the_mean_size": 9.9, "mean_absolute_difference_in_changes_between_members_as_percent_of_their_mean_size": 31.5}, "PBEsol against r²SCAN": {"on_each_member's_sign": {"agree": 9, "disagree": 0}, "on_each_pair's_order": {"agree": 31, "disagree": 5}, "mean_difference": 1.32, "mean_absolute_difference_as_percent_of_the_mean_size": 26.1, "mean_absolute_difference_in_changes_between_members_as_percent_of_their_mean_size": 90.5}}}, {"quantity": "the fall in the conductivity, as a mean over directions, at 300 K with 1e20 defects per cm³, in per cent", "methods_and_checks": ["Each value is from VASP's force constants in that method, our T-matrix for one defect, and phono3py's Boltzmann equation, with our own sum over the three lowest branches. HSE06 and PBEsol take part of their force constants from r²SCAN, so the three aren't independent. Scattering by free carriers is left out, and for dopants that give them the measured added resistivity is typically four times r²SCAN's. For other impurities r²SCAN's is typically off by a factor of 1.6, either way. Both missed our pass mark of 1.5. Defects nearly always lower the conductivity, so the tally of signs says little here."], "members": [{"member": "Al2O3", "r²SCAN": 23.7, "HSE06": 22.5, "PBEsol": 23.0}, {"member": "GaAs", "r²SCAN": 26.0, "HSE06": 21.8, "PBEsol": 31.9}, {"member": "Ge", "r²SCAN": 23.7, "HSE06": 19.9, "PBEsol": 33.6}, {"member": "Si", "r²SCAN": 46.2, "HSE06": 46.8, "PBEsol": 45.6}, {"member": "AlN", "r²SCAN": 55.9, "HSE06": 55.0, "PBEsol": 56.5}, {"member": "4H-SiC", "r²SCAN": 56.1, "HSE06": 57.2, "PBEsol": 58.7}, {"member": "BP", "r²SCAN": 62.8, "HSE06": 65.1, "PBEsol": 64.2}, {"member": "3C-SiC", "note": "It's rough in PBEsol, for a reason that its own record gives.", "r²SCAN": 61.9, "HSE06": 62.4, "PBEsol": 62.2}, {"member": "BAs", "r²SCAN": 90.1, "HSE06": 90.8, "PBEsol": 88.4}], "agreement": {"margin": 1.0, "all methods": {"on_each_member's_sign": {"agree": 9, "disagree": 0}, "on_each_pair's_order": {"agree": 31, "disagree": 2, "too_close_to_tell": 3}}, "HSE06 against r²SCAN": {"on_each_member's_sign": {"agree": 9, "disagree": 0}, "on_each_pair's_order": {"agree": 32, "disagree": 0, "too_close_to_tell": 4}, "mean_difference": -0.544, "mean_absolute_difference_as_percent_of_the_mean_size": 3.4, "mean_absolute_difference_in_changes_between_members_as_percent_of_their_mean_size": 9.9}, "PBEsol against r²SCAN": {"on_each_member's_sign": {"agree": 9, "disagree": 0}, "on_each_pair's_order": {"agree": 32, "disagree": 1, "too_close_to_tell": 3}, "mean_difference": 1.97, "mean_absolute_difference_as_percent_of_the_mean_size": 5.3, "mean_absolute_difference_in_changes_between_members_as_percent_of_their_mean_size": 15.9}}}]}